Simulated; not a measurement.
{"material": "amorphous Zr₇₃Si₂₇ oxide", "nominal_atomic_percent": {"O": 66.67, "Si": 9.0, "Zr": 24.33}, "how_its_cells_were_made": "The learned potential PET-MAD-S 1.6 cooled 6 melts of about 100 atoms (starting temperature 3800 to 4100 K) at 83 to 91 K/ps, with its pressure corrected to DFT's, to 45% of their starting temperature, and then to 300 K in a few ps. VASP, in r²SCAN+rVV10 without spin, then relaxed each glass's atoms and volume at 0 K. Springs kept the hot anions from pairing. So fast a quench leaves more disorder than a real glass has, and the composition may really crystallise or unmix.", "cells": 6, "density": {"method": "The volume that VASP's r²SCAN+rVV10 gave after the learned potential's quench.", "known_error": "It was 4% from the measured density (root mean square) in 45 oxide glasses and dense films.", "g_per_cm3": 4.69}, "thermal_conductivity": {"method": "Calculated by the harmonic theory of Allen and Feldman, in r²SCAN+rVV10 without spin, by our plane-wave PAW DFT code. That relaxed each cell's atoms again at its volume, to 0.003 eV/Å, and found its force constants by perturbation theory, at 500 eV and Γ. They were interpolated to 4×4×4 wavevectors, with the long-ranged forces of the Born charges. A mode's diffusivity sums its couplings to the others by the heat flux, and we gave that sum's delta function a Gaussian's standard deviation of 1.2 meV, which is four spacings of the lower half of the modes. The modes have Bose–Einstein statistics, and the structure is frozen at every temperature. Anharmonicity, the long free paths of sound waves, any electrons' heat and a film's interfaces are left out.", "known_error": "It usually reads low, and it failed its check on films. For about 55 bulk oxide glasses at room temperature, it gave a median 0.8 of the measured value, and 0.65 to 1.1 for eight in ten. About a quarter of those were measured as diffusivities, which we multiplied by our own heat capacities. For 19 oxide and nitride films the median was 0.8 too, but that range was 0.5 to 1.6, and it predicted the changes between one laboratory's films no better than assuming none. In–Zn and In–Ga–Zn oxides read 0.45 to 0.75, and no oxide of Hf or Zr could be checked. Other temperatures are nearly unchecked, and the cold values can be much lower still, as Si₃N₄'s was at 100 K.", "numerical_tests": "In tests on three to fourteen oxide cells each, other k-points, a higher cutoff or HSE06 moved the value at 300 K by under 2%. Twice the atoms moved Al₂O₃'s by 2%, and SiO₂'s by −1 ± 8%. VASP's force constants, with our own sum, agreed within 3% in two cells.", "at_300_k_w_per_m_k": 0.921, "its_standard_error_over_the_cells": 0.01, "by_cell_at_300_k_w_per_m_k": {"1": 0.919, "2": 0.901, "3": 0.873, "4": 0.943, "5": 0.976, "6": 0.916}, "thermal_diffusivity_at_300_k_mm2_per_s": 0.392, "by_temperature_w_per_m_k": {"100 K": 0.452, "150 K": 0.635, "200 K": 0.764, "250 K": 0.856, "300 K": 0.921, "400 K": 1.0, "500 K": 1.05, "600 K": 1.08}}, "minimum_thermal_conductivity": {"method": "Cahill and Pohl's formula, for comparison, with the speeds of sound from Voigt's averages of VASP's r²SCAN+rVV10 elastic constants. For those a learned potential proposed how the ions follow a strain.", "known_error": "For about 75 oxides and nitrides, the value at 300 K was a median 1.0 times the measured one, and 0.7 to 1.6 for eight in ten. Such cells' Young's moduli average about a fifth under the measured ones, so the speeds are probably a tenth low.", "longitudinal_and_transverse_speeds_km_per_s": [6.04, 3.17], "at_300_k_w_per_m_k": 1.1, "at_high_temperature_w_per_m_k": 1.3}, "thermodynamics": {"method": "Our harmonic sums over the same r²SCAN+rVV10 modes of our DFT code, at constant volume.", "known_error": "They weren't checked against measurements. They leave out anharmonicity, expansion, the glass transition and the configurational entropy.", "heat_capacity_j_per_g_k": {"100 K": 0.189, "150 K": 0.298, "200 K": 0.385, "250 K": 0.451, "300 K": 0.502, "400 K": 0.569, "500 K": 0.609, "600 K": 0.635}, "vibrational_entropy_at_300_k_j_per_k_and_mole_of_atoms": 17.4, "zero_point_energy_mev_per_atom": 77.9}, "vibrations": {"method": "Our sums over the same harmonic r²SCAN+rVV10 modes and Allen–Feldman diffusivities of our DFT code, with the cells pooled. A participation ratio is 1 where all atoms share a mode's energy equally.", "known_error": "They weren't checked against measurements. In four cells of various glasses, VASP's wavenumbers agreed within about 5 cm⁻¹ (root mean square). So small a cell describes the lowest band poorly, and overstates a localised mode's participation ratio.", "columns": ["per cent of the modes", "their mean diffusivity in mm²/s", "per cent of the conductivity at 300 K", "their mean participation ratio at Γ", "per cent of the infrared intensity at Γ, by the Born charges of every cell"], "by_wavenumber_per_cm": {"0 to 100": [5.9, 0.782, 16.5, 0.3, 0.8], "100 to 200": [16.2, 0.51, 28.3, 0.36, 4.1], "200 to 300": [17.1, 0.389, 21.1, 0.43, 13.1], "300 to 400": [14.9, 0.3, 12.8, 0.41, 18.1], "400 to 500": [13.3, 0.285, 9.4, 0.37, 19.6], "500 to 600": [11.2, 0.264, 6.2, 0.32, 12.9], "600 to 700": [6.1, 0.313, 3.2, 0.26, 5.9], "700 to 800": [4.2, 0.179, 1.1, 0.15, 3.9], "800 to 900": [4.8, 0.141, 0.7, 0.1, 8.3], "900 to 1000": [3.7, 0.154, 0.5, 0.09, 6.8], "1000 to 1100": [2.1, 0.17, 0.2, 0.06, 4.9], "1100 to 1200": [0.5, 0.074, 0.0, 0.03, 1.4], "1200 to 1300": [0.1, 0.019, 0.0, 0.02, 0.1]}}, "dielectric_response": {"method": "Perturbation theory in r²SCAN+rVV10 by our DFT code, on a shifted 2×2×2 mesh, with the ions' part from the harmonic modes at Γ. One soft mode can dominate that part in a cell, so these are medians over every cell.", "known_error": "These weren't themselves checked against measurements. In 356 oxide cells both constants were a median 2% above those of a method in VASP, whose static constant erred by about 25% against measured oxides. That one was 1.6 to 1.8 times too high for five of nine films with much La or Zr, and only 0.4 to 0.6 of the four highest measured constants, those of Nb₂O₅, SrTa₂O₆, LaLuO₃ and a bismuth borate.", "electronic_dielectric_constant": 4.04, "static_dielectric_constant": 17.9, "mean_born_charges_e": {"O": -2.33, "Si": 3.63, "Zr": 5.04}}, "run_times": ["r²SCAN+rVV10 relaxation, perturbation theory with a field and Allen–Feldman sums in our DFT code, 6 runs (99 to 102 atoms): 378 to 590 s each on 16 vCPUs (AMD EPYC)."]}